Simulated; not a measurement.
{"series": "β-Hydride elimination from OiPr in MO(OiPr)3, in the gas", "what_changes": "the central atom, M", "about": "These values are gathered from the members' own records, and the series may have further members that aren't given here. A pair of members is compared in the methods that have both. The methods disagree on it if two put it in opposite orders, each by more than any stated margin, and it's otherwise too close to tell if one is within that margin. Signs are counted likewise. A percentage is null where the mean size is within the margin. Agreement between methods doesn't show that they're right.", "quantities": [{"quantity": "the reaction's enthalpy at 298 K, in kJ/mol", "methods_and_checks": ["Single points, in Gaussian bases, on PBE0-D3(BJ) structures, with shared vibrational and spin–orbit terms. CCSD(T) is in a triple-zeta basis, with MP2's correction to quadruple zeta. A member may never have been made. The check that follows covers only the members that are marked as within it. On 16 measured enthalpies of reductive elimination (of H2, CH4, SiH4 or a halogen, mostly from groups 13 and 14), ωB97M-V is off by a mean of 11 kJ/mol (3.7%), and passes the marks that were set beforehand."], "members": [{"member": "VO(OiPr)3", "ωB97M-V": 166.9, "PBE0-D3(BJ)": 181.4, "r²SCAN-D4": 189.3, "ωB97M(2)": 180.7, "CCSD(T)": 183.3}, {"member": "TaO(OiPr)3", "ωB97M-V": 198.5, "PBE0-D3(BJ)": 203.8, "r²SCAN-D4": 204.0, "ωB97M(2)": 202.0, "CCSD(T)": 208.7}], "agreement": {"margin": 4.0, "all methods": {"on_each_member's_sign": {"agree": 2, "disagree": 0}, "on_each_pair's_order": {"agree": 1, "disagree": 0}}, "PBE0-D3(BJ) against ωB97M-V": {"on_each_member's_sign": {"agree": 2, "disagree": 0}, "on_each_pair's_order": {"agree": 1, "disagree": 0}, "mean_difference": 9.9, "mean_absolute_difference_as_percent_of_the_mean_size": 5.4, "mean_absolute_difference_in_changes_between_members_as_percent_of_their_mean_size": 29.1}, "r²SCAN-D4 against ωB97M-V": {"on_each_member's_sign": {"agree": 2, "disagree": 0}, "on_each_pair's_order": {"agree": 1, "disagree": 0}, "mean_difference": 14.0, "mean_absolute_difference_as_percent_of_the_mean_size": 7.6, "mean_absolute_difference_in_changes_between_members_as_percent_of_their_mean_size": 53.5}, "ωB97M(2) against ωB97M-V": {"on_each_member's_sign": {"agree": 2, "disagree": 0}, "on_each_pair's_order": {"agree": 1, "disagree": 0}, "mean_difference": 8.65, "mean_absolute_difference_as_percent_of_the_mean_size": 4.7, "mean_absolute_difference_in_changes_between_members_as_percent_of_their_mean_size": 32.6}, "CCSD(T) against ωB97M-V": {"on_each_member's_sign": {"agree": 2, "disagree": 0}, "on_each_pair's_order": {"agree": 1, "disagree": 0}, "mean_difference": 13.3, "mean_absolute_difference_as_percent_of_the_mean_size": 7.3, "mean_absolute_difference_in_changes_between_members_as_percent_of_their_mean_size": 19.6}}}, {"quantity": "the saddle point's enthalpy over the separate reactants at 298 K, in kJ/mol", "methods_and_checks": ["Single points, in Gaussian bases, on PBE0-D3(BJ) structures, with shared vibrational and spin–orbit terms. CCSD(T) is in a triple-zeta basis, with MP2's correction to quadruple zeta. A member may never have been made. The check that follows covers only the members that are marked as within it. A check on 9 measured activation energies (of β-hydride elimination from alkyls of B, Al and Ga, and of the decay of SiH4, Si2H6 and GeH4) missed its marks, as only 5 gave a saddle in PBE0. With ωB97M-V added for such saddles, 9 of the same cases give one, and ωB97M-V is off by a mean of 10 kJ/mol (6.3%), and most on Si2H6, whose saddle lies under its products. Its changes between like molecules are 83% off, and too few are clear for a verdict."], "members": [{"member": "VO(OiPr)3", "ωB97M-V": 194.0, "PBE0-D3(BJ)": 203.9, "r²SCAN-D4": 199.2, "ωB97M(2)": 197.6, "CCSD(T)": 202.0}, {"member": "TaO(OiPr)3", "note": "In enthalpy the saddle lies below the separate products, so parting those takes more than this barrier.", "ωB97M-V": 179.8, "PBE0-D3(BJ)": 186.2, "r²SCAN-D4": 179.9, "ωB97M(2)": 182.0, "CCSD(T)": 189.6}], "agreement": {"margin": 4.0, "all methods": {"on_each_member's_sign": {"agree": 2, "disagree": 0}, "on_each_pair's_order": {"agree": 1, "disagree": 0}}, "PBE0-D3(BJ) against ωB97M-V": {"on_each_member's_sign": {"agree": 2, "disagree": 0}, "on_each_pair's_order": {"agree": 1, "disagree": 0}, "mean_difference": 8.15, "mean_absolute_difference_as_percent_of_the_mean_size": 4.4, "mean_absolute_difference_in_changes_between_members_as_percent_of_their_mean_size": 24.6}, "r²SCAN-D4 against ωB97M-V": {"on_each_member's_sign": {"agree": 2, "disagree": 0}, "on_each_pair's_order": {"agree": 1, "disagree": 0}, "mean_difference": 2.65, "mean_absolute_difference_as_percent_of_the_mean_size": 1.4, "mean_absolute_difference_in_changes_between_members_as_percent_of_their_mean_size": 35.9}, "ωB97M(2) against ωB97M-V": {"on_each_member's_sign": {"agree": 2, "disagree": 0}, "on_each_pair's_order": {"agree": 1, "disagree": 0}, "mean_difference": 2.9, "mean_absolute_difference_as_percent_of_the_mean_size": 1.6, "mean_absolute_difference_in_changes_between_members_as_percent_of_their_mean_size": 9.9}, "CCSD(T) against ωB97M-V": {"on_each_member's_sign": {"agree": 2, "disagree": 0}, "on_each_pair's_order": {"agree": 1, "disagree": 0}, "mean_difference": 8.9, "mean_absolute_difference_as_percent_of_the_mean_size": 4.8, "mean_absolute_difference_in_changes_between_members_as_percent_of_their_mean_size": 12.7}}}]}